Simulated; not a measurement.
{"formula": "Y2AgGa9", "space_group": "P4/mmm", "property": "Bader charges", "method": {"name": "r²SCAN, with Bader's analysis of the density", "program": "our DFT code", "known_error": "In our tests on over 100 crystals, our DFT code's and VASP's mean charges of an element differed by 0.01 e in the median, and by about 0.3 e at most, in perchlorates, where our DFT code's match a calculation with all the electrons."}, "notes": ["Sites are numbered by element in the order of the structure's list, and are given only where an element's atoms differ by 0.05 e or more.", "A Bader charge is not an oxidation state: in a salt it's usually smaller, and in an alloy it also counts how the atoms share the space.", "Our own script averages the atoms' charges, and gives any maximum of the density on a bond between two like atoms of a non-metal or metalloid to those atoms.", "Electrons between the atoms, as in an electride, count as an atom's unless the density has a maximum there."], "values": {"mean_charges_e": {"Y": 1.51, "Ag": -0.25, "Ga": -0.31}, "charges_of_unlike_sites_e": {"Ga1": -0.14, "Ga2": -0.48, "Ga3": -0.49, "Ga4": -0.17}, "mean_basin_volumes_Å3": {"Y": 15.5, "Ag": 18.2, "Ga": 19.4}}, "structure": {"cell": {"a": 4.207, "c": 12.642}, "sites": [["Y", "2g", 0, 0, 0.3241], ["Ag", "1a", 0, 0, 0], ["Ga", "1c", 0.5, 0.5, 0], ["Ga", "2e", 0, 0.5, 0.5], ["Ga", "2h", 0.5, 0.5, 0.3503], ["Ga", "4i", 0, 0.5, 0.1497]], "relaxed_in": "r²SCAN", "starting_structure": "a calculated one from the Alexandria database"}, "ground_state": {"method": "r²SCAN", "program": "our DFT code", "energy_above_hull_meV_per_atom": 97, "magnetic_order": "none"}, "run_times": {"this_property": ["Our DFT code, r²SCAN single point with Bader charges (12 atoms, 392 k-points): 32 s on 4 vCPUs (AMD EPYC)."]}}